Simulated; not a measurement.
{"formula": "SrIn2P2", "space_group": "P6_3/mmc", "property": "electric field gradients and quadrupole couplings", "method": {"name": "r²SCAN+rVV10", "program": "dft", "known_error": "In our tests on 74 crystals, 83 quadrupole couplings of various elements lay typically 10% from the measured ones, and within 25% four times in five, though small ones can be far off."}, "notes": ["The gradients are for atoms at rest. Vzz is the tensor's principal value of largest size. A coupling is the size of eQVzz/h, for the isotope's tabulated quadrupole moment Q (Stone, IAEA, INDC(NDS)-0833, 2021).", "Spin–orbit coupling is left out, which can move the gradients at and beside In. In our tests it moved some heavy elements' by next to nothing, and Bi's in Bi₂Se₃ by over half."], "caution": "The crystal's structure or ground state is in some doubt; see the notes after the results.", "structure": {"cell": {"a": 4.106, "c": 17.854}, "sites": [["Sr", "2a", 0, 0, 0], ["In", "4f", "1/3", "2/3", 0.1722], ["P", "4f", "1/3", "2/3", 0.6087]], "relaxed_in": "r²SCAN+rVV10", "starting_structure": "a measured one from the Crystallography Open Database"}, "values": {"sites": {"Sr": {"Vzz_1e21_V_per_m2": 0.177, "asymmetry": 0.0, "isotope": "87Sr", "quadrupole_coupling_size_MHz": 1.31, "highest_NQR_line_MHz": 0.218}, "In": {"Vzz_1e21_V_per_m2": -10.5, "asymmetry": 0.0, "Vzz_axis": "along c (towards a neighbouring In)", "isotope": "115In", "quadrupole_coupling_size_MHz": 195, "highest_NQR_line_MHz": 32.6}, "P": {"Vzz_1e21_V_per_m2": -2.93, "asymmetry": 0.0}}}, "ground_state": {"method": "r²SCAN+rVV10", "program": "dft", "energy_above_hull_meV_per_atom": 0, "magnetic_order": "none"}, "notes_on_the_results": {"notes": ["By Löwdin's projections, In's p orbital along the axis of Vzz holds 0.73 electrons, and the two across it 0.51 each on average. These counts move charge from anions to cations, so they compare only between sites with like neighbours, and to about 0.03 electron. They can explain a change of tens of percent in a gradient, but no smaller one.", "The remaining notes are on the crystal's structure and ground state.", "Learned potentials relaxed some other structures of this formula and put them higher, and DFT didn't calculate them, so one may still be lower.", "At its size, the gap in r²SCAN+rVV10 is typically 20 to 40% too narrow, by our tests, and can be under half the real one."]}, "run_times": {"this_property": ["r²SCAN+rVV10 single point with electric field gradients (10 atoms, 243 k-points): 7 s on 4 vCPUs (AMD EPYC).", "r²SCAN+rVV10 single point (10 atoms, 243 k-points): 18 s on 4 vCPUs (Intel Xeon).", "Together these used 1.7 vCPU-minutes."]}}